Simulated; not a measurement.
{"formula": "Sc3Ru3SiSb2", "space_group": "P-62m", "property": "optical response and colour of a metal", "method": {"name": "r²SCAN", "program": "dft", "known_error": "In our tests on 21 metals, its reflectance near 633 nm missed the measured one by 4 percentage points in the median, but by 19 to 28 in copper, TiN and AuAl₂, and in an earlier test by 38 in VN."}, "notes": ["The spectrum is that of independent particles, without local fields or spin–orbit coupling. The free electrons' damping isn't calculated, but taken as 0.1 eV. The transitions between bands are smeared by 0.1 eV, and their lifetimes, which would smooth peaks and dips, are left out.", "A reflectance is a flat surface's at normal incidence, and the colour is that of its mirror reflection in daylight. They and ε are means over polarisations. The film is free-standing and has that mean ε, and the sunlight is AM1.5G. The sphere is far smaller than the wavelength, and a value for a range is a mean over photon energy. The dip is the lowest clear local minimum from 390 to 750 nm, and its place is only rough.", "The lowest plasmon is taken as the first energy at which ε₁ rises through zero with an ε₂ under 2, or under 5 if that zero is sharp. The strongest peak of energy loss can lie far higher. Over 8 eV ε₁ often grazes zero, so the plasmon can be many eV wide, and another zero could have counted. Its energy hasn't been tested against measurement."], "caution": "Some of these results are doubtful; see the notes after them.", "values": {"unscreened_plasma_energy_of_free_electrons_eV": 3.73, "least_unscreened_plasma_energy_over_polarisations_eV": 1.15, "polarisation_of_plasmon_and_onset": "along c", "lowest_plasmon_eV": 18.3, "interband_onset_eV": null, "reflectance_percent": {"450 nm": 48, "550 nm": 48, "633 nm": 49, "650 nm": 50}, "permittivity_at_633_nm": {"ε1": 8.3, "ε2": 20}, "dip_in_reflectance": {"wavelength_nm": 470, "reflectance_percent": 46}, "interband_ε2": {"0.5 eV": 15, "0.75 eV": 11, "1 eV": 11, "1.25 eV": 16, "1.5 eV": 18, "2 eV": 19, "3 eV": 21, "5 eV": 6.7}, "colour_CIELAB": {"L*": 75, "a*": 2, "b*": 0, "C*": 2}, "sunlight_absorbed_by_an_opaque_piece_percent": 47, "daylight_through_a_10_nm_film_percent": 23, "width_of_hyperbolic_range_eV": 1.13, "absorption_of_a_small_sphere_in_water_um2_per_um3": {"400 to 700 nm": 12, "700 to 1350 nm": 5.0}, "mean_interband_ε2_from_800_to_2500_nm": 14}, "structure": {"cell": {"a": 7.013, "c": 3.719}, "sites": [["Sc", "3f", 0.3844, 0, 0], ["Ru", "3g", 0.7679, 0, 0.5], ["Si", "1a", 0, 0, 0], ["Sb", "2d", "1/3", "2/3", 0.5]], "relaxed_in": "r²SCAN", "starting_structure": "a guess, made by putting other elements into another crystal's structure, and relaxing or resizing it with learned potentials"}, "ground_state": {"method": "r²SCAN", "program": "dft", "energy_above_hull_meV_per_atom": 0, "magnetic_order": "none"}, "notes_on_the_results": {"notes": ["The free electrons' plasma energy is 3.73 eV (1.1 across c and 6.3 along c). The plasmon is given for light polarised along c, where the crystal conducts best. That polarisation's ε₁ first rises through zero at 1.61 eV, but with an ε₂ of 7.8 that is too damped to count as a plasmon. The lowest zero that is sharp, or has little loss, is the plasmon at 18.30 eV.", "Up to 8 eV, the mean ε₂ of the transitions between bands has local peaks of 22 at 1.8 eV, 21 at 2.9 eV, 8.8 at 6.0 eV and 7.6 at 7.6 eV. For light polarised along c, the ε₂ of the transitions between bands is already over 1 at 0.3 eV, the lowest energy that is looked at, so no onset is given. A clear window, in which it stays under 1 just above the plasmon, is looked for only where the plasmon lies under 5 eV.", "At 633 nm, depending on the polarisation, it reflects 51% across c and 46% along c, a contrast of 6 points by the unrounded values.", "Between 0.5 and 5 eV, a small sphere of it in water absorbs with its most prominent peak at 4.80 eV, where its cross-section for each volume is 64 μm² per μm³ and ε is −0.92 + 6.5i for the polarisation that absorbs most. The sphere's plasmon needs ε₁ near −3.5 and a small ε₂.", "From 0.31 eV to 1.44 eV the crystal is hyperbolic: ε₁ is negative for one polarisation and positive for another, and in both larger in size than ε₂. The loss matters least at 0.72 eV, where ε is 23 + 9.7i across c and −58 + 25i along c. Its lower end is set by the positive ε₁, and just beyond it ε is 20 + 20i across c. Its upper end is set by the negative ε₁, and just beyond it ε is −6.5 + 6.6i along c.", "Its free electrons move almost only along one direction. Such a metal often opens a gap by a Peierls distortion, which needs a larger cell or less symmetry than the relaxation allows."]}, "run_times": {"this_property": ["r²SCAN single point with independent-particle optics (9 atoms, 432 k-points, 137 bands, k·p interpolation between the k-points): 1.7 min on 4 vCPUs (Intel Xeon)."]}}